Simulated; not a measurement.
{"material": "amorphous SiO₂/largely crystalline HfO₂ with an oxide layer of 50% Ga and 50% Sc", "family": "dipole layers between amorphous silica and largely crystalline hafnia", "design": {"dopant": "Ga", "codopant": "Sc", "share": 50}, "added_cations_1e14_per_cm2": {"Ga": 3.63, "Sc": 3.63}, "method": "Learned potentials made this structure. NEP89 quenched the two films, and PET-MAD relaxed them, and then, with every mass set to 25 u, melted the middle of the stack at 5000 K, held it at 3200 K for 4.5 ps, cooled it to 1400 K in 9 ps and then to 100 K, and relaxed it. r²SCAN at 500 eV (PAW, Γ point, dipole correction) then relaxed it for up to 12 steps, towards 0.12 eV/Å. Atoms tagged 0 stayed where the potentials put them, and those tagged 2 moved as one body. The undoped stacks' and crystalline oxides' values were calculated beforehand in the DFT code, with the same PAW files. A threshold shift is the vacuum step of a blank, which is the same stack with a layer of HfO₂, less this stack's.", "check_against_measurements": "This method missed its check: for six elements, differences between mean shifts were 0.32 V off, where 0.25 was allowed and predicting no change gives 0.44. That supports a large change's direction, and not its size. The other quantities are unchecked. No measured shift was compared for Ga. Measured with Sc alone, in other stacks: −0.05 V for a whole film of its oxide, with fixed charge taken out (Adachi et al., ECS Transactions 11(4), 157, 2007).", "limits": "There is no silicon channel, gate metal or fixed charge, and the layer was put at the interface by hand. The potentials have no explicit long-range electrostatics. PET-MAD's energies favour large dipoles more than r²SCAN's do, so it probably exaggerates differences between layers. The slab's free faces can set its gap. The melt's height is fixed by an assumed volume for each oxide, which the added thickness mostly repeats.", "note": "This is one small glass. Its step scatters from glass to glass by 0.6 to 1.2 V, depending on the layer, so only the mean of many is a prediction. A state's shares are as the DFT code divides it among the atoms, and another division would give other shares.", "zero_of_the_shifts": "The blank only adds HfO₂ to HfO₂, which should shift nothing, yet its vacuum step lies 0.26 ± 0.05 V from that of the stack with no layer, for an unknown cause. So the zero of these shifts is unsure by about that much, and those from the blank were mostly more negative than the measured ones. This layer's mean shift is negative from the blank and positive from the stack with no layer, so the calculation doesn't show which way it moves a threshold.", "threshold_shift_of_all_cells_V": {"mean": -0.052, "standard_error": 0.061, "cells": 126, "mean_from_the_stack_with_no_layer": 0.207}, "r2SCAN": {"vacuum_step_hafnia_less_silica_eV": 0.164, "slab_gap_eV": 3.811, "highest_filled_state_shares": {"O": 0.95, "Si": 0.0, "Hf": 0.05, "Sc": 0.0, "Ga": 0.0}, "lowest_empty_state_shares": {"O": 0.62, "Si": 0.29, "Hf": 0.01, "Sc": 0.03, "Ga": 0.04}, "threshold_shift_V": -1.048, "largest_force_left_eV_per_angstrom": 0.064, "dopants": {"Ga": {"effective_coordination_number": 3.86, "oxygen_bond_angstrom": 1.852, "share_of_its_oxygens_on_Si": 0.5, "share_of_its_oxygens_on_Hf": 0.36}, "Sc": {"effective_coordination_number": 4.49, "oxygen_bond_angstrom": 2.07, "share_of_its_oxygens_on_Si": 0.41, "share_of_its_oxygens_on_Hf": 0.53}}, "Si_O_Si_bridges": 40, "oxygens_on_one_Si": 15, "O_O_bonds": 0}, "structure_from_the_learned_potentials": {"cell_angstrom": [10.5, 10.5, 29.0], "elements": "O Si O O O O Si O O O Si O O Si O O Si Si Si O O Si O O O Si Si O Si O O O Si O O Si Si O O Si O Si O Si O O O O Si Si O O Si O O Si O O Si O O O O O O O Si O O O Si O O O Hf O O O O O Hf O O Hf O O Hf O O O Hf O O O Hf O O O Hf O Hf O O O O O O O O O O O Hf O O Hf Hf Hf O O Hf O O Hf Hf Hf Hf Hf Hf Hf O O O Hf Hf Hf O O O O O O Hf O O O O Sc Sc O O O O Ga Ga Sc O Ga Ga O O O Sc O", "tags": "01001000101100110111010010110011010010011000100000010010000101110110111111221222111211221221211221211122211212222211212222212122211111112111121211111111111111111111", "positions_angstrom": [[7.891, 5.193, 6.539], [0.52, 2.633, 11.451], [6.822, 0.282, 8.268], [1.609, 0.13, 8.219], [1.904, 3.49, 11.287], [0.536, 1.276, 6.097], [8.693, 3.921, 7.203], [8.406, 7.182, 8.24], [2.763, 0.474, 15.22], [0.491, 7.145, 8.132], [8.51, 3.615, 10.248], [8.084, 2.052, 9.918], [2.058, 3.404, 5.589], [9.74, 7.282, 9.179], [9.482, 8.594, 12.774], [6.891, 8.714, 10.119], [4.563, 2.6, 8.477], [5.398, 7.243, 13.265], [4.884, 4.279, 13.689], [8.605, 6.634, 10.432], [5.439, 8.671, 7.972], [0.186, 8.308, 11.766], [3.94, 5.146, 5.45], [1.858, 6.798, 5.859], [6.37, 6.913, 11.986], [4.308, 0.776, 6.149], [6.985, 7.082, 10.474], [3.513, 5.087, 9.894], [6.03, 9.64, 9.122], [7.02, 7.79, 6.066], [3.794, 0.88, 12.292], [2.318, 1.027, 10.193], [7.302, 1.797, 8.535], [10.273, 8.488, 10.149], [4.41, 7.724, 5.704], [0.564, 7.515, 6.536], [6.98, 0.72, 16.775], [9.622, 7.086, 5.908], [4.414, 2.258, 5.4], [3.415, 3.922, 10.95], [0.631, 1.679, 12.756], [1.221, 1.483, 9.021], [6.127, 2.892, 8.575], [3.434, 6.524, 6.186], [4.428, 4.116, 12.129], [3.928, 3.719, 7.523], [5.436, 10.142, 5.791], [4.317, 1.161, 7.74], [8.194, 6.815, 6.66], [3.628, 3.622, 5.934], [8.135, 2.38, 7.251], [6.361, 7.882, 14.418], [0.884, 2.815, 6.518], [3.536, 6.479, 7.796], [0.077, 1.852, 10.056], [1.424, 10.497, 6.597], [8.848, 4.271, 8.764], [2.868, 0.084, 5.861], [5.616, 8.594, 6.355], [9.749, 3.669, 11.393], [0.703, 9.109, 6.278], [8.509, 5.558, 14.063], [1.444, 8.609, 16.614], [4.925, 10.48, 10.021], [10.112, 3.799, 6.43], [4.122, 2.56, 10.089], [4.182, 6.478, 9.304], [1.507, 2.741, 8.034], [5.83, 6.369, 9.482], [1.104, 6.938, 11.786], [3.815, 0.893, 10.721], [3.588, 7.706, 10.137], [4.471, 6.363, 17.808], [6.479, 8.16, 18.239], [10.115, 0.708, 22.071], [8.367, 10.092, 21.784], [7.194, 2.335, 16.486], [6.615, 9.77, 23.595], [8.366, 7.368, 21.592], [8.363, 2.119, 21.584], [10.14, 4.89, 18.243], [4.702, 5.89, 13.964], [6.52, 6.408, 20.044], [4.864, 8.622, 23.173], [1.067, 0.301, 17.768], [9.16, 7.948, 15.79], [1.364, 8.624, 23.176], [1.363, 4.846, 21.786], [3.972, 3.228, 14.468], [4.864, 10.093, 21.781], [8.364, 3.37, 23.17], [3.114, 6.206, 19.98], [8.365, 4.843, 21.784], [2.892, 4.572, 16.522], [8.224, 7.363, 19.364], [3.116, 2.077, 23.54], [3.119, 7.328, 23.549], [8.703, 2.894, 14.06], [6.614, 5.957, 22.075], [0.886, 2.604, 15.403], [2.723, 2.637, 15.875], [4.636, 3.569, 18.98], [4.862, 4.845, 21.785], [6.611, 7.329, 23.543], [6.613, 2.078, 23.538], [3.132, 0.861, 19.987], [1.105, 6.416, 14.837], [4.86, 7.37, 21.589], [10.209, 6.168, 19.971], [4.862, 2.119, 21.584], [10.111, 2.076, 23.543], [1.364, 10.094, 21.783], [3.114, 0.708, 22.069], [1.361, 7.372, 21.594], [3.079, 8.677, 18.945], [8.467, 1.607, 19.4], [8.366, 8.622, 23.175], [3.19, 4.78, 18.46], [3.113, 9.77, 23.596], [1.361, 2.121, 21.586], [4.863, 3.37, 23.17], [10.116, 9.768, 23.599], [10.112, 7.326, 23.552], [1.27, 7.626, 19.396], [10.114, 5.96, 22.078], [1.463, 1.646, 19.206], [1.362, 3.372, 23.172], [6.616, 0.706, 22.068], [3.113, 5.96, 22.077], [2.901, 9.897, 16.971], [10.2, 0.873, 19.971], [3.141, 1.682, 17.651], [6.599, 1.079, 19.96], [7.705, 4.104, 15.657], [4.806, 7.456, 19.432], [4.807, 1.66, 19.167], [6.613, 4.518, 23.598], [8.483, 6.006, 18.128], [6.513, 5.565, 16.213], [9.145, 3.275, 18.769], [1.39, 6.225, 17.948], [10.114, 4.517, 23.6], [5.868, 7.405, 16.421], [3.112, 4.518, 23.6], [7.385, 4.27, 11.177], [4.095, 8.136, 12.899], [7.054, 10.147, 15.589], [8.354, 9.093, 14.398], [2.21, 0.307, 13.302], [9.594, 4.759, 16.287], [9.792, 0.065, 15.052], [6.443, 3.924, 13.888], [4.029, 8.311, 16.176], [8.074, 4.248, 12.871], [10.061, 1.789, 14.493], [2.404, 6.78, 16.118], [5.528, 0.602, 17.561], [2.736, 7.797, 11.741], [9.842, 6.297, 15.104], [8.303, 0.373, 17.785], [1.523, 9.331, 12.109], [1.438, 3.624, 18.808], [10.127, 9.566, 16.928], [10.017, 8.512, 18.846]]}, "structure_after_r2SCAN": {"cell_angstrom": [10.5, 10.5, 29.0], "elements": "O Si O O O O Si O O O Si O O Si O O Si Si Si O O Si O O O Si Si O Si O O O Si O O Si Si O O Si O Si O Si O O O O Si Si O O Si O O Si O O Si O O O O O O O Si O O O Si O O O Hf O O O O O Hf O O Hf O O Hf O O O Hf O O O Hf O O O Hf O Hf O O O O O O O O O O O Hf O O Hf Hf Hf O O Hf O O Hf Hf Hf Hf Hf Hf Hf O O O Hf Hf Hf O O O O O O Hf O O O O Sc Sc O O O O Ga Ga Sc O Ga Ga O O O Sc O", "tags": "01001000101100110111010010110011010010011000100000010010000101110110111111221222111211221221211221211122211212222211212222212122211111112111121211111111111111111111", "positions_angstrom": [[7.891, 5.193, 6.539], [0.541, 2.698, 11.401], [6.822, 0.282, 8.268], [1.609, 0.13, 8.219], [1.929, 3.538, 11.218], [0.536, 1.276, 6.097], [8.693, 3.921, 7.203], [8.406, 7.182, 8.24], [2.773, 0.671, 15.135], [0.491, 7.145, 8.132], [8.512, 3.626, 10.242], [8.079, 2.064, 9.918], [2.058, 3.404, 5.589], [9.74, 7.282, 9.179], [9.497, 8.687, 12.685], [6.918, 8.717, 10.088], [4.563, 2.6, 8.477], [5.412, 7.356, 13.201], [4.948, 4.408, 13.66], [8.636, 6.647, 10.424], [5.439, 8.671, 7.972], [0.188, 8.392, 11.672], [3.94, 5.146, 5.45], [1.858, 6.798, 5.859], [6.368, 6.934, 11.938], [4.308, 0.776, 6.149], [7.01, 7.086, 10.444], [3.567, 5.096, 9.864], [6.03, 9.64, 9.122], [7.02, 7.79, 6.066], [3.771, 0.942, 12.289], [2.339, 1.054, 10.167], [7.302, 1.797, 8.535], [10.222, 8.569, 10.067], [4.41, 7.724, 5.704], [0.564, 7.515, 6.536], [7.037, 0.956, 16.641], [9.622, 7.086, 5.908], [4.414, 2.258, 5.4], [3.455, 3.954, 10.938], [0.662, 1.765, 12.708], [1.221, 1.483, 9.021], [6.127, 2.892, 8.575], [3.434, 6.524, 6.186], [4.451, 4.184, 12.117], [3.928, 3.719, 7.523], [5.436, 10.142, 5.791], [4.317, 1.161, 7.74], [8.194, 6.815, 6.66], [3.628, 3.622, 5.934], [8.135, 2.38, 7.251], [6.372, 8.058, 14.311], [0.884, 2.815, 6.518], [3.536, 6.479, 7.796], [0.076, 1.852, 10.048], [1.424, 10.497, 6.597], [8.848, 4.271, 8.764], [2.868, 0.084, 5.861], [5.616, 8.594, 6.355], [9.784, 3.736, 11.324], [0.703, 9.109, 6.278], [8.562, 5.778, 13.942], [1.475, 8.811, 16.543], [4.938, 10.492, 10.03], [10.112, 3.799, 6.43], [4.146, 2.575, 10.093], [4.219, 6.49, 9.286], [1.507, 2.741, 8.034], [5.867, 6.378, 9.436], [1.092, 7.012, 11.627], [3.824, 0.914, 10.725], [3.641, 7.729, 10.104], [4.509, 6.593, 17.664], [6.509, 8.396, 18.079], [10.156, 0.988, 21.92], [8.408, 10.372, 21.633], [7.268, 2.577, 16.422], [6.656, 10.05, 23.444], [8.407, 7.649, 21.441], [8.403, 2.399, 21.433], [10.198, 5.134, 18.124], [4.714, 6.016, 13.915], [6.56, 6.667, 19.892], [4.905, 8.903, 23.022], [1.108, 0.522, 17.649], [9.17, 8.169, 15.694], [1.404, 8.904, 23.025], [1.404, 5.126, 21.635], [4.091, 3.338, 14.458], [4.905, 10.373, 21.63], [8.404, 3.65, 23.019], [3.158, 6.462, 19.826], [8.406, 5.124, 21.633], [2.898, 4.801, 16.372], [8.267, 7.61, 19.21], [3.156, 2.357, 23.389], [3.16, 7.609, 23.398], [8.774, 3.102, 13.999], [6.655, 6.238, 21.924], [0.911, 2.817, 15.313], [2.746, 2.841, 15.791], [4.659, 3.811, 18.813], [4.903, 5.125, 21.634], [6.652, 7.61, 23.392], [6.654, 2.358, 23.387], [3.174, 1.113, 19.844], [1.139, 6.749, 14.636], [4.901, 7.65, 21.438], [10.267, 6.42, 19.821], [4.903, 2.399, 21.433], [10.151, 2.356, 23.392], [1.404, 10.374, 21.632], [3.154, 0.988, 21.918], [1.402, 7.652, 21.443], [3.141, 8.926, 18.811], [8.497, 1.868, 19.245], [8.406, 8.902, 23.024], [3.221, 5.031, 18.308], [3.154, 10.05, 23.445], [1.401, 2.401, 21.435], [4.904, 3.65, 23.019], [10.157, 10.049, 23.448], [10.152, 7.607, 23.401], [1.313, 7.872, 19.248], [10.154, 6.24, 21.927], [1.5, 1.886, 19.076], [1.403, 3.652, 23.021], [6.657, 0.987, 21.917], [3.154, 6.24, 21.926], [2.941, 10.094, 16.883], [10.226, 1.149, 19.82], [3.188, 1.886, 17.528], [6.636, 1.333, 19.806], [7.803, 4.338, 15.6], [4.851, 7.698, 19.3], [4.844, 1.908, 19.015], [6.654, 4.798, 23.447], [8.526, 6.239, 17.996], [6.57, 5.76, 16.11], [9.15, 3.532, 18.576], [1.442, 6.46, 17.808], [10.154, 4.797, 23.449], [5.88, 7.579, 16.312], [3.153, 4.798, 23.449], [7.394, 4.312, 11.144], [4.103, 8.229, 12.81], [7.134, 10.449, 15.401], [8.39, 9.305, 14.294], [2.169, 0.364, 13.291], [9.7, 5.033, 16.16], [9.907, 0.219, 14.905], [6.516, 4.117, 13.844], [4.044, 8.522, 16.035], [8.12, 4.425, 12.819], [10.101, 1.968, 14.427], [2.424, 7.005, 15.971], [5.581, 0.829, 17.412], [2.732, 7.866, 11.677], [9.889, 6.554, 14.964], [8.358, 0.585, 17.642], [1.527, 9.395, 12.02], [1.48, 3.855, 18.653], [10.168, 9.792, 16.829], [10.051, 8.752, 18.711]]}, "run_times": ["melt and quench of 2 cells with the learned potential PET-MAD, 64 runs (164 atoms): 2,582 to 6,351 s each on 4 vCPUs (AMD EPYC, Intel Xeon).", "r²SCAN relaxation, 127 runs (164 atoms): 113 to 1,102 s each on 16 vCPUs (AMD EPYC, Intel Xeon).", "HSE06 single point, 4 runs (164 atoms): 692 to 893 s each on 16 vCPUs (AMD EPYC, Intel Xeon)."]}